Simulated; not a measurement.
{"formula": "MgMn5Rh6", "space_group": "Immm", "property": "orbital make-up of the electronic states", "method": {"name": "r²SCAN, with Löwdin's projections of the states", "program": "our DFT code", "known_error": "In our tests on 61 crystals, our DFT code and VASP agreed within 0.05 eV on a centre and 1 point on a share nine times in ten, but another choice of orbitals often changes a share by 10 to 60% of itself, and typically moves a centre by 0.1 eV, or by 0.3 for an early metal's d and 0.7 for a metal's p."}, "notes": ["Our DFT code projects the states on free atoms' orbitals, made orthogonal by Löwdin's method, and our own script averages over energy, so counts and shares are approximate.", "A shell's centre is the mean energy of the middle 80% of its filled states, over all its element's atoms, and its marks are the means around their 10% and 90% points. Its count includes its share of the bonds, so a formally empty shell has one too.", "Energies are from the Fermi level, and states are counted down to −12 eV. A shell may have gaps between its marks, so its centre is a mean and needn't be a level. Weight in a distant band can pull a mark far out, and the centre too.", "Densities of states are of both spins, and are converged to about 5%, except beside narrow peaks and in dips. Those at the Fermi level are averaged over about 0.1 eV, so beside a steep edge they take in its tail.", "The rest of the states lies in shells that aren't named, such as most elements' outer s, or in no orbital, as between the atoms. Most metals' empty p shells aren't projected on, so their neighbours' counts and shares take in part of that weight.", "The remaining notes are on the crystal's structure and ground state.", "r²SCAN can give a metal moments that are too large, or that the real one lacks, and can choose the wrong order.", "r²SCAN's large moments on Mn made several metals' volumes over 5% too large in our tests."], "structure": {"cell": {"a": 4.268, "b": 6.141, "c": 12.867}, "sites": [["Mg", "2a", 0, 0, 0], ["Mn", "2d", 0.5, 0, 0.5], ["Mn", "4i", 0, 0, 0.3342], ["Mn", "4j", 0.5, 0, 0.1645], ["Rh", "4h", 0, 0.2453, 0.5], ["Rh", "8l", 0, 0.2534, 0.1699]], "relaxed_in": "r²SCAN", "starting_structure": "a calculated one from the Alexandria database"}, "values": {"filled_shells": {"Mn 3d": {"electrons_per_atom": 5.5, "centre_eV": -2.78, "lower_mark_eV": -4.6, "upper_mark_eV": -0.9}, "Rh 4d": {"electrons_per_atom": 8.5, "centre_eV": -2.51, "lower_mark_eV": -4.5, "upper_mark_eV": -0.8}}, "states_at_the_fermi_level_per_eV_per_atom": 0.66, "mean_states_per_eV_per_atom_in_ranges_from_the_fermi_level": {"−1.5 to 0 eV": 1.2, "−0.3 to 0 eV": 0.67, "0 to 0.3 eV": 0.59, "0 to 1.5 eV": 0.37}, "shares_at_the_fermi_level_percent": {"Rh 4d": 58, "Mn 3d": 27, "the rest": 15}, "states_at_the_fermi_level_per_eV_per_atom_of_its_element": {"Mn 3d": 0.43, "Rh 4d": 0.76}}, "ground_state": {"method": "r²SCAN", "program": "our DFT code", "energy_above_hull_meV_per_atom": 0, "magnetic_order": "antiferromagnetic"}, "notes_on_the_results": {"notes": ["Within 1.5 eV of the Fermi level the density of states, per eV and atom and averaged over about 0.1 eV, is highest (2.12) at the lower end of that range. Within 1.5 eV of the Fermi level it is lowest (0.23) at +1.35 eV."]}, "run_times": {"this_property": ["Our DFT code, r²SCAN single point with density of states (24 atoms, 144 k-points, 825-point k-mesh for the density of states, spin-polarised): 4.0 min on 16 vCPUs (Intel Xeon)."]}}